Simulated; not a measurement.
{"formula": "Na2LiGaAs2", "space_group": "Cmce", "property": "surface energy and band edges", "of": {"face": "(1 1 0)", "termination": "Na, with As at 0.31 Å and Li at 0.43 Å beneath it as cut"}, "method": {"name": "r²SCAN on a slab, with HSE06 for the band edges that are marked so", "program": "dft", "known_error": "In our tests on ten faces, ionisation energies were on average 0.4 eV off in HSE06 and 0.8 in r²SCAN, and up to 1.1 and 1.7 too low (MgO), and seven faces' affinities 0.3 and 0.4 eV off on average, and up to 0.9 and 1.2; the surface energy is untested."}, "notes": ["The band edges are the crystal's own, and leave out the face's states in the gap.", "The cut breaks 11.1 Na–As (3.01 to 3.17 Å), 3.7 Ga–As (2.52 Å) and 3.7 Li–As (2.65 Å) bonds per nm², for the two new faces together.", "The slab is bare and stoichiometric. A learned potential (PET-OMat) chose its cut and starting positions, from which r²SCAN relaxed it, with its middle held. A reconstruction may have been missed.", "The remaining notes are on the crystal's structure and ground state.", "The gap in r²SCAN is typically 20 to 30% too narrow, by our tests."], "values": {"surface_energy_J_per_m2": 0.59, "ionisation_energy_eV": 4.1, "electron_affinity_eV": 2.78, "ionisation_energy_hse06_eV": 4.28, "electron_affinity_hse06_eV": 2.78, "gap_at_face_eV": 1.19, "empty_surface_states_below_conduction_bottom_eV": 0.14, "tensile_surface_stress_averaged_over_directions_N_per_m": 0.1, "outer_atoms_move_out_from_slab_middle_A": {"Na": -0.12}}, "structure": {"cell": {"a": 12.007, "b": 13.967, "c": 5.879}, "sites": [["Na", "8e", 0.25, 0.1774, 0.25], ["Na", "8f", 0, 0.1758, 0.7204], ["Li", "8d", 0.3805, 0, 0], ["Ga", "8d", 0.1317, 0, 0], ["As", "8e", 0.25, 0.3931, 0.25], ["As", "8f", 0, 0.1065, 0.2176]], "relaxed_in": "r²SCAN", "starting_structure": "a measured one from the Crystallography Open Database", "slab": {"atoms": 72, "thickness_A": 27.3, "surface_cell": {"a": 5.88, "b": 9.21, "gamma": 90.0}}}, "ground_state": {"method": "r²SCAN", "program": "dft", "energy_above_hull_meV_per_atom": 0, "magnetic_order": "none"}, "notes_on_the_results": {"notes": ["Another cut of this face gives 0.6 J/m²."]}, "run_times": {"this_property": ["The learned potential PET-OMat, first guess at the structure, which DFT may not use (24 atoms): 12 s on 4 vCPUs (AMD EPYC).", "The learned potential PET-OMat, screening and relaxations of candidate slabs, 3 runs (at most 128 atoms): from 62 s (1 face) to 5.0 min (13 faces) on 16 vCPUs (AMD EPYC), summing to 7.5 min.", "r²SCAN relaxation in a fixed cell, 10 runs (cell with vacuum): from 15 s (48 atoms, 6 k-points, 4 steps) to 2.7 min (120 atoms, 3 k-points, 5 steps) on 16 vCPUs (Intel Xeon), summing to 9.4 min.", "r²SCAN single point, 14 runs (cell with vacuum): from 25 s (48 atoms, 6 k-points) to 3.1 min (120 atoms, 8 k-points) on 16 vCPUs (Intel Xeon), summing to 18 min.", "r²SCAN single point, 4 runs: from 33 s (24 atoms, 32 k-points) to 55 s (48 atoms, 3 k-points, cell with vacuum) on 4 vCPUs (Intel Xeon), summing to 2.9 min.", "r²SCAN single point with band energies, 5 runs (cell with vacuum): from 1.9 min (72 atoms, 8 k-points, bands at 18 k-points) to 12 min (120 atoms, 8 k-points, bands at 13 k-points) on 16 vCPUs (Intel Xeon), summing to 27 min.", "r²SCAN single point with band energies, 2 runs (24 atoms, bands at 1 k-point): 25 s (16 k-points) and 33 s (45 k-points) on 4 vCPUs (Intel Xeon).", "HSE06 single point with band energies (24 atoms, 45 k-points, bands at 2 k-points): 58 s on 32 vCPUs (Intel Xeon).", "HSE06 single point, 5 runs (cell with vacuum): from 2.2 min (48 atoms, 3 k-points) to 7.9 min (72 atoms, 3 k-points) on 16 vCPUs (Intel Xeon), summing to 23 min.", "Together these used 23 vCPU-hours.", "These runs were for 5 cuts of its faces together."]}}